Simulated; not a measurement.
{"formula": "Pd4Ag4Au5", "space_group": "I4/m", "property": "orbital make-up of the electronic states", "method": {"name": "r²SCAN, with Löwdin's projections of the states", "program": "our DFT code", "known_error": "In our tests on 61 crystals, our DFT code and VASP agreed within 0.05 eV on a centre and 1 point on a share nine times in ten, but another choice of orbitals often changes a share by 10 to 60% of itself, and typically moves a centre by 0.1 eV, or by 0.3 for an early metal's d and 0.7 for a metal's p."}, "notes": ["Our DFT code projects the states on free atoms' orbitals, made orthogonal by Löwdin's method, and our own script averages over energy, so counts and shares are approximate.", "A shell's centre is the mean energy of the middle 80% of its filled states, over all its element's atoms, and its marks are the means around their 10% and 90% points. Its count includes its share of the bonds, so a formally empty shell has one too.", "Energies are from the Fermi level, and states are counted down to −12 eV. A shell may have gaps between its marks, so its centre is a mean and needn't be a level. Weight in a distant band can pull a mark far out, and the centre too.", "Densities of states are of both spins, and are converged to about 5%, except beside narrow peaks and in dips. Those at the Fermi level are averaged over about 0.1 eV, so beside a steep edge they take in its tail.", "These states are calculated without spin–orbit coupling, which would split Au 5d."], "caution": "Some of these results are doubtful; see the notes after them.", "structure": {"cell": {"a": 10.307, "c": 4.055}, "sites": [["Pd", "8h", 0.0739, 0.387, 0], ["Ag", "8h", 0.1548, 0.7671, 0], ["Au", "2a", 0, 0, 0], ["Au", "8h", 0.3019, 0.5362, 0]], "relaxed_in": "r²SCAN", "starting_structure": "a calculated one from the Alexandria database"}, "values": {"filled_shells": {"Pd 4d": {"electrons_per_atom": 9.4, "centre_eV": -2.07, "lower_mark_eV": -4.4, "upper_mark_eV": -0.7}, "Ag 4d": {"electrons_per_atom": 9.9, "centre_eV": -4.38, "lower_mark_eV": -5.9, "upper_mark_eV": -2.5}, "Au 5d": {"electrons_per_atom": 9.8, "centre_eV": -4.14, "lower_mark_eV": -6.0, "upper_mark_eV": -2.1}}, "states_at_the_fermi_level_per_eV_per_atom": 0.29, "mean_states_per_eV_per_atom_in_ranges_from_the_fermi_level": {"−1.5 to 0 eV": 1.02, "−0.3 to 0 eV": 0.36, "0 to 0.3 eV": 0.24, "0 to 1.5 eV": 0.27}, "shares_at_the_fermi_level_percent": {"Pd 4d": 40, "Au 5d": 9, "Ag 4d": 6, "the rest": 46}, "states_at_the_fermi_level_per_eV_per_atom_of_its_element": {"Pd 4d": 0.38, "Ag 4d": 0.054, "Au 5d": 0.065}}, "ground_state": {"method": "r²SCAN", "program": "our DFT code", "energy_above_hull_meV_per_atom": 23, "magnetic_order": "none"}, "notes_on_the_results": {"notes": ["Within 1.5 eV of the Fermi level the density of states, per eV and atom and averaged over about 0.1 eV, is highest (1.76) at −0.80 eV. Within 1.5 eV of the Fermi level it is lowest (0.23) at +0.20 eV.", "The rest of the states lies in shells that aren't named, such as most elements' outer s, or in no orbital, as between the atoms. At the Fermi level it is so large that the named shells are a poor description. Most metals' empty p shells aren't projected on, so their neighbours' counts and shares take in part of that weight."]}, "run_times": {"this_property": ["Our DFT code, r²SCAN single point with density of states (13 atoms, 10×10×10 k-mesh, 17×17×17 k-mesh for the density of states): 91 s on 16 vCPUs (AMD EPYC)."]}}